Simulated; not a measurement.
{"material": "amorphous SiO₂/largely crystalline HfO₂ with an oxide layer of 50% Rb and 50% Zr", "family": "dipole layers between amorphous silica and largely crystalline hafnia", "design": {"dopant": "Rb", "codopant": "Zr", "share": 50}, "added_cations_1e14_per_cm2": {"Rb": 3.63, "Zr": 3.63}, "method": "Learned potentials made this structure. NEP89 quenched the two films, and PET-MAD relaxed them, and then, with every mass set to 25 u, melted the middle of the stack at 5000 K, held it at 3200 K for 4.5 ps, cooled it to 1400 K in 9 ps and then to 100 K, and relaxed it. r²SCAN at 500 eV (PAW, Γ point, dipole correction) then relaxed it for up to 12 steps, towards 0.12 eV/Å. Atoms tagged 0 stayed where the potentials put them, and those tagged 2 moved as one body. The undoped stacks' and crystalline oxides' values were calculated beforehand in the DFT code, with the same PAW files. A threshold shift is the vacuum step of a blank, which is the same stack with a layer of HfO₂, less this stack's.", "check_against_measurements": "This method missed its check: for six elements, differences between mean shifts were 0.32 V off, where 0.25 was allowed and predicting no change gives 0.44. That supports a large change's direction, and not its size. The other quantities are unchecked. No measured shift was compared for Rb. No measured shift was compared for Zr.", "limits": "There is no silicon channel, gate metal or fixed charge, and the layer was put at the interface by hand. The potentials have no explicit long-range electrostatics. PET-MAD's energies favour large dipoles more than r²SCAN's do, so it probably exaggerates differences between layers. The slab's free faces can set its gap. The melt's height is fixed by an assumed volume for each oxide, which the added thickness mostly repeats.", "note": "This is one small glass. Its step scatters from glass to glass by 0.6 to 1.2 V, depending on the layer, so only the mean of many is a prediction. A state's shares are as the DFT code divides it among the atoms, and another division would give other shares.", "zero_of_the_shifts": "The blank only adds HfO₂ to HfO₂, which should shift nothing, yet its vacuum step lies 0.26 ± 0.05 V from that of the stack with no layer, for an unknown cause. So the zero of these shifts is unsure by about that much, and those from the blank were mostly more negative than the measured ones.", "threshold_shift_of_all_cells_V": {"mean": -1.13, "standard_error": 0.084, "cells": 127, "mean_from_the_stack_with_no_layer": -0.869}, "r2SCAN": {"vacuum_step_hafnia_less_silica_eV": 1.249, "slab_gap_eV": 2.941, "highest_filled_state_shares": {"O": 0.94, "Si": 0.0, "Hf": 0.06, "Rb": 0.0, "Zr": 0.0}, "lowest_empty_state_shares": {"O": 0.69, "Si": 0.22, "Hf": 0.0, "Rb": 0.08, "Zr": 0.0}, "threshold_shift_V": -2.909, "largest_force_left_eV_per_angstrom": 0.105, "dopants": {"Rb": {"effective_coordination_number": 5.98, "oxygen_bond_angstrom": 3.002, "share_of_its_oxygens_on_Si": 0.5, "share_of_its_oxygens_on_Hf": 0.42}, "Zr": {"effective_coordination_number": 4.86, "oxygen_bond_angstrom": 2.052, "share_of_its_oxygens_on_Si": 0.17, "share_of_its_oxygens_on_Hf": 0.72}}, "Si_O_Si_bridges": 46, "oxygens_on_one_Si": 4, "O_O_bonds": 0}, "structure_from_the_learned_potentials": {"cell_angstrom": [10.5, 10.5, 29.0], "elements": "O O O O O O Si O O O O Si O Si O O O O O O Si Si O O O Si O O Si Si O O Si O O O Si Si O O O Si O Si O Si O O O O O Si Si Si O O Si Si O Si O Si O Si O O O Si O O O Si O Hf Hf O O Hf O Hf Hf O O Hf O O Hf O O O O O Hf Hf Hf O O O O O O Hf O Hf O O O Hf O Hf O Hf Hf Hf O O Hf O O O O O O Hf O O O O O O O O Hf O O O Hf Hf O O Hf Hf O O Rb Zr Rb O O Zr Rb Zr O O O O Zr O O O O Rb", "tags": "011100101001001010101011100101000010110010110100011001110010010011011101122211221122222221111111222122221222111221111121211112221121122121222111111111111111111111", "positions_angstrom": [[5.513, 0.102, 5.425], [9.652, 0.689, 9.723], [0.05, 7.0, 12.443], [6.288, 7.001, 10.136], [1.048, 9.253, 6.189], [4.401, 6.578, 8.314], [4.288, 3.65, 9.585], [0.268, 1.223, 5.384], [5.668, 0.912, 12.388], [9.171, 1.807, 7.37], [7.974, 6.078, 5.256], [4.38, 1.899, 12.351], [6.774, 4.021, 6.234], [9.333, 6.546, 7.998], [8.19, 0.584, 11.848], [2.059, 8.61, 8.503], [9.402, 8.894, 10.956], [5.366, 3.629, 8.316], [9.445, 6.587, 9.682], [2.837, 3.448, 8.876], [5.155, 7.663, 9.215], [8.251, 4.642, 6.035], [4.112, 5.054, 10.392], [8.011, 6.778, 11.934], [5.35, 6.922, 12.635], [6.03, 10.327, 8.44], [4.247, 4.987, 6.272], [6.414, 0.266, 9.926], [10.263, 1.562, 8.523], [2.516, 8.326, 10.026], [8.074, 7.434, 7.443], [4.642, 2.486, 6.017], [9.298, 1.867, 5.75], [9.106, 3.44, 5.313], [0.292, 0.464, 12.136], [2.879, 0.58, 5.924], [6.686, 0.063, 11.518], [2.726, 5.484, 11.172], [4.71, 0.629, 7.899], [7.489, 8.835, 5.329], [4.36, 2.792, 13.666], [4.408, 0.924, 6.309], [2.128, 6.824, 10.479], [1.808, 0.486, 11.508], [7.22, 0.104, 7.386], [3.951, 6.762, 13.518], [5.75, 8.758, 8.202], [9.016, 5.047, 7.424], [2.831, 7.26, 6.368], [1.775, 1.632, 10.375], [1.918, 9.501, 10.92], [1.318, 0.357, 6.305], [1.547, 7.996, 7.095], [1.584, 3.132, 9.849], [3.089, 5.592, 12.722], [1.612, 4.275, 11.004], [7.268, 7.373, 6.01], [4.265, 6.544, 6.692], [6.597, 9.014, 11.889], [5.257, 3.793, 6.703], [1.049, 0.831, 7.842], [6.539, 7.419, 11.697], [5.643, 7.14, 6.049], [7.098, 10.354, 5.774], [4.55, 2.602, 10.822], [4.125, 8.446, 10.182], [0.276, 7.023, 7.378], [9.544, 10.479, 11.187], [2.926, 7.983, 13.684], [0.153, 3.063, 9.089], [8.124, 0.929, 5.112], [9.482, 7.28, 11.297], [2.286, 1.852, 19.954], [0.451, 1.855, 23.457], [0.452, 7.11, 23.455], [5.704, 3.008, 23.879], [0.445, 9.821, 18.187], [5.675, 3.377, 18.57], [9.206, 8.26, 23.88], [9.203, 9.695, 22.351], [0.447, 0.703, 19.746], [0.873, 1.776, 17.868], [2.197, 8.258, 23.881], [7.451, 7.112, 23.46], [7.451, 0.606, 21.871], [3.951, 0.606, 21.869], [2.202, 4.444, 22.359], [5.702, 8.26, 23.888], [9.202, 5.818, 23.829], [5.683, 4.661, 20.238], [9.335, 2.022, 19.719], [5.273, 3.98, 16.426], [7.44, 0.569, 19.7], [2.138, 8.514, 18.525], [4.355, 2.294, 15.721], [9.184, 9.996, 20.256], [7.455, 3.332, 22.064], [3.952, 5.857, 21.874], [0.455, 5.849, 21.876], [5.674, 1.927, 19.965], [0.453, 3.323, 22.066], [3.951, 7.108, 23.46], [5.699, 0.568, 23.825], [2.201, 9.693, 22.35], [4.087, 2.043, 17.965], [0.452, 8.573, 22.057], [2.205, 5.816, 23.83], [5.703, 4.449, 22.354], [7.373, 4.646, 18.31], [4.016, 0.634, 19.663], [9.663, 7.75, 15.706], [5.701, 9.696, 22.356], [9.206, 4.446, 22.358], [7.268, 6.114, 19.74], [5.605, 7.17, 19.669], [9.21, 4.998, 20.155], [2.242, 3.223, 18.48], [5.776, 9.966, 20.168], [2.2, 3.005, 23.887], [8.04, 10.148, 17.749], [3.952, 3.331, 22.069], [2.751, 1.058, 15.456], [2.17, 4.594, 20.21], [3.969, 6.129, 19.779], [3.911, 4.601, 18.433], [9.201, 0.565, 23.824], [3.953, 8.58, 22.071], [0.451, 0.599, 21.872], [6.126, 1.242, 15.668], [2.644, 3.608, 16.388], [7.451, 5.858, 21.876], [8.141, 7.314, 18.443], [9.382, 8.489, 17.532], [9.202, 3.008, 23.884], [5.7, 5.818, 23.828], [8.972, 3.016, 16.446], [7.452, 1.862, 23.453], [0.593, 5.849, 19.761], [7.451, 8.58, 22.069], [2.2, 0.563, 23.822], [3.951, 1.858, 23.455], [9.101, 3.506, 18.395], [2.118, 9.833, 20.234], [0.345, 7.304, 18.403], [7.939, 4.0, 10.046], [3.539, 5.414, 16.456], [0.856, 3.511, 14.357], [3.502, 9.93, 18.127], [9.825, 0.429, 15.638], [1.006, 7.591, 14.714], [7.43, 5.573, 15.542], [8.02, 1.217, 16.381], [2.256, 7.18, 20.089], [3.046, 0.933, 12.412], [1.67, 8.846, 16.156], [0.479, 4.396, 18.299], [1.162, 0.36, 16.399], [7.331, 2.069, 18.161], [4.566, 6.277, 14.929], [3.399, 6.991, 17.788], [1.76, 6.013, 15.432], [4.715, 9.142, 15.881]]}, "structure_after_r2SCAN": {"cell_angstrom": [10.5, 10.5, 29.0], "elements": "O O O O O O Si O O O O Si O Si O O O O O O Si Si O O O Si O O Si Si O O Si O O O Si Si O O O Si O Si O Si O O O O O Si Si Si O O Si Si O Si O Si O Si O O O Si O O O Si O Hf Hf O O Hf O Hf Hf O O Hf O O Hf O O O O O Hf Hf Hf O O O O O O Hf O Hf O O O Hf O Hf O Hf Hf Hf O O Hf O O O O O O Hf O O O O O O O O Hf O O O Hf Hf O O Hf Hf O O Rb Zr Rb O O Zr Rb Zr O O O O Zr O O O O Rb", "tags": "011100101001001010101011100101000010110010110100011001110010010011011101122211221122222221111111222122221222111221111121211112221121122121222111111111111111111111", "positions_angstrom": [[5.513, 0.102, 5.425], [9.655, 0.674, 9.705], [0.093, 6.967, 12.338], [6.346, 7.013, 10.067], [1.048, 9.253, 6.189], [4.401, 6.578, 8.314], [4.291, 3.623, 9.567], [0.268, 1.223, 5.384], [5.73, 0.927, 12.355], [9.171, 1.807, 7.37], [7.974, 6.078, 5.256], [4.404, 1.853, 12.235], [6.774, 4.021, 6.234], [9.333, 6.546, 7.998], [8.225, 0.581, 11.83], [2.059, 8.61, 8.503], [9.404, 8.888, 10.922], [5.366, 3.629, 8.316], [9.446, 6.582, 9.652], [2.837, 3.448, 8.876], [5.161, 7.662, 9.212], [8.251, 4.642, 6.035], [4.13, 5.014, 10.379], [8.04, 6.762, 11.891], [5.352, 6.872, 12.475], [6.03, 10.327, 8.44], [4.247, 4.987, 6.272], [6.452, 0.256, 9.91], [10.263, 1.562, 8.523], [2.519, 8.29, 10.023], [8.074, 7.434, 7.443], [4.642, 2.486, 6.017], [9.298, 1.867, 5.75], [9.106, 3.44, 5.313], [0.321, 0.442, 12.118], [2.879, 0.58, 5.924], [6.728, 0.051, 11.504], [2.735, 5.448, 11.146], [4.71, 0.629, 7.899], [7.489, 8.835, 5.329], [4.298, 2.855, 13.44], [4.408, 0.924, 6.309], [2.146, 6.768, 10.401], [1.826, 0.442, 11.468], [7.22, 0.104, 7.386], [3.954, 6.808, 13.378], [5.75, 8.758, 8.202], [9.016, 5.047, 7.424], [2.831, 7.26, 6.368], [1.755, 1.616, 10.356], [1.854, 9.459, 10.865], [1.318, 0.357, 6.305], [1.547, 7.996, 7.095], [1.584, 3.118, 9.842], [3.11, 5.567, 12.677], [1.608, 4.252, 10.992], [7.268, 7.373, 6.01], [4.265, 6.544, 6.692], [6.636, 9.001, 11.866], [5.257, 3.793, 6.703], [1.049, 0.831, 7.842], [6.575, 7.414, 11.64], [5.643, 7.14, 6.049], [7.098, 10.354, 5.774], [4.598, 2.51, 10.699], [4.127, 8.434, 10.178], [0.276, 7.023, 7.378], [9.573, 10.469, 11.176], [2.928, 8.024, 13.393], [0.155, 3.062, 9.072], [8.124, 0.929, 5.112], [9.493, 7.279, 11.245], [2.232, 1.801, 19.583], [0.398, 1.793, 23.082], [0.399, 7.048, 23.08], [5.652, 2.946, 23.503], [0.386, 9.807, 17.807], [5.642, 3.342, 18.225], [9.153, 8.197, 23.504], [9.15, 9.633, 21.976], [0.388, 0.658, 19.386], [0.784, 1.77, 17.498], [2.144, 8.195, 23.506], [7.398, 7.049, 23.085], [7.398, 0.543, 21.495], [3.898, 0.543, 21.493], [2.149, 4.382, 21.983], [5.649, 8.197, 23.512], [9.149, 5.755, 23.453], [5.642, 4.621, 19.868], [9.295, 1.983, 19.376], [5.217, 3.966, 16.098], [7.386, 0.513, 19.334], [2.074, 8.486, 18.184], [4.268, 2.257, 15.477], [9.13, 9.922, 19.853], [7.402, 3.27, 21.688], [3.899, 5.795, 21.498], [0.402, 5.786, 21.5], [5.627, 1.883, 19.603], [0.4, 3.26, 21.691], [3.898, 7.046, 23.084], [5.646, 0.505, 23.45], [2.148, 9.63, 21.975], [4.046, 1.998, 17.617], [0.399, 8.51, 21.682], [2.152, 5.753, 23.454], [5.65, 4.386, 21.979], [7.322, 4.603, 17.951], [3.97, 0.585, 19.307], [9.623, 7.754, 15.382], [5.648, 9.634, 21.98], [9.153, 4.384, 21.982], [7.211, 6.061, 19.388], [5.558, 7.118, 19.293], [9.157, 4.948, 19.768], [2.173, 3.19, 18.142], [5.73, 9.916, 19.78], [2.147, 2.942, 23.511], [7.984, 10.12, 17.35], [3.899, 3.268, 21.694], [2.68, 1.043, 15.115], [2.104, 4.547, 19.837], [3.916, 6.097, 19.434], [3.856, 4.55, 18.105], [9.148, 0.503, 23.448], [3.9, 8.517, 21.695], [0.398, 0.536, 21.496], [6.066, 1.237, 15.334], [2.596, 3.576, 16.063], [7.398, 5.796, 21.5], [8.052, 7.248, 18.036], [9.308, 8.458, 17.222], [9.149, 2.945, 23.508], [5.647, 5.755, 23.453], [8.882, 3.044, 16.086], [7.399, 1.799, 23.078], [0.543, 5.817, 19.404], [7.398, 8.517, 21.694], [2.148, 0.5, 23.447], [3.898, 1.795, 23.079], [9.058, 3.474, 18.066], [2.046, 9.785, 19.863], [0.272, 7.292, 18.075], [7.882, 4.045, 10.196], [3.512, 5.38, 16.171], [0.554, 3.541, 14.359], [3.46, 9.886, 17.786], [9.773, 0.494, 15.215], [0.982, 7.572, 14.446], [7.415, 5.607, 15.337], [7.959, 1.223, 16.02], [2.192, 7.139, 19.743], [3.152, 0.797, 12.262], [1.643, 8.857, 15.824], [0.427, 4.378, 17.92], [1.075, 0.35, 16.036], [7.31, 2.036, 17.819], [4.594, 6.402, 14.786], [3.332, 6.953, 17.468], [1.737, 5.996, 15.155], [4.794, 9.13, 15.674]]}, "run_times": ["melt and quench of 2 cells with the learned potential PET-MAD, 64 runs (162 atoms): 2,123 to 4,220 s each on 4 vCPUs (AMD EPYC, Intel Xeon).", "r²SCAN relaxation, 127 runs (162 atoms): 100 to 1,238 s each on 16 vCPUs (AMD EPYC, Intel Xeon).", "HSE06 single point, 4 runs (162 atoms): 411 to 592 s each on 16 vCPUs (AMD EPYC)."]}